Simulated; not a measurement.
{"formula": "Ru4Ir3", "space_group": "P6_3/m", "property": "plasma frequency and Fermi velocity", "method": {"name": "r²SCAN", "program": "The DFT code and BoltzTraP2 26.3.1", "known_error": "In our tests on 28 metals, its plasma frequencies missed the measured ones by 13% in the median and were mostly too high, most of all in the magnets Fe and FeSn, at 1.7 and 2.6 times the measured."}, "notes": ["The sums over the Fermi surface are at 300 K, without spin–orbit coupling. The plasma frequency is Drude's, unscreened. All electrons are taken to have one mean free path λ, which isn't calculated. Correlations that make electrons heavier are left out."], "caution": "Some of these results are doubtful; see the notes after them.", "values": {"plasma_frequency_eV": 6.29, "rms_fermi_velocity_1e5_m_per_s": 5.27, "resistivity_times_mean_free_path_1e-16_ohm_m2": 7.08, "lowest_plasma_frequency_eV": 5.66, "highest_plasma_frequency_eV": 7.4, "resistivity_times_mean_free_path_along_best_axis_1e-16_ohm_m2": 4.96, "resistivity_times_mean_free_path_along_worst_axis_1e-16_ohm_m2": 9.0}, "structure": {"cell": {"a": 7.202, "c": 4.3}, "sites": [["Ru", "2c", "1/3", "2/3", 0.25], ["Ru", "6h", 0.4791, 0.0959, 0.25], ["Ir", "6h", 0.0469, 0.8053, 0.25]], "relaxed_in": "r²SCAN", "starting_structure": "a calculated one from the Alexandria database"}, "ground_state": {"method": "r²SCAN", "program": "dft", "energy_above_hull_meV_per_atom": 15, "magnetic_order": "none"}, "notes_on_the_results": {"notes": ["The plasma frequency is 5.66 eV in the ab plane and 7.40 along c, with a root mean square of 6.29. On their own k-mesh, these sums have 0.75 states per eV and atom at the Fermi level.", "The resistivity times λ is 9.00 × 10⁻¹⁶ Ω m² in the ab plane and 4.96 along c, with a harmonic mean of 7.08.", "A check of the slopes at some points suggests that the interpolation makes the plasma frequency about 5% too low."]}, "run_times": {"this_property": ["r²SCAN single point with band energies, 40 runs (14 atoms, 324 k-points): from 8 s (bands at 120 k-points) to 82 s (bands at 812 k-points) on 16 vCPUs, summing to 28 min.", "BoltzTraP2, band interpolation and Boltzmann transport, 5 runs (14 atoms): from 6 s (10 bands, 54 irreducible k-points) to 42 s (11 bands, 2,310 irreducible k-points) on 4 vCPUs (AMD EPYC), summing to 75 s.", "BoltzTraP2, band interpolation and Boltzmann transport, 2 runs (14 atoms, 11 bands): 3.6 min (6,758 irreducible k-points) and 26 min (13,806 irreducible k-points) on 32 vCPUs.", "Together these used 24 vCPU-hours."]}}